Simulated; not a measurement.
{"formula": "La2Mn3Cu9P7", "space_group": "P-6", "property": "surface energy and work function", "of": {"face": "(2 1 -3 1)", "terminations": ["P, with Mn2CuP3 at 0.22 Å beneath it as cut", "P, with Cu2P at 0.17 Å, P at 0.34 Å and LaMnCu3 at 0.62 Å beneath it as cut"]}, "method": {"name": "r²SCAN on a slab", "program": "dft", "known_error": "In our r²SCAN tests on four faces of Fe and Ni, work functions were 0.25 to 1.0 eV too low, and Fe's mean surface energy matched measurement; other magnets' are untested."}, "notes": ["The slab was started in the crystal's magnetic order, and no other was tried at the face.", "The surface stress is rough: in our test on one face of a metal, it went from 0.8 to 1.9 N/m with the mesh and the thickness.", "The moments are sizes, for each element's outermost atoms, however deep those lie. Each is within a sphere whose radius is about 0.4 of its atom's shortest bond, so a change in that bond at the face changes the value by that alone.", "The slab's two sides differ, so its energy and stress are their means, and any pair of numbers is in the order of the terminations.", "The slab is bare and stoichiometric. A learned potential (PET-OMat) chose its cut and starting positions, from which r²SCAN relaxed it, with its middle held. A reconstruction may have been missed, and no other thickness was tried.", "The remaining notes are on the crystal's structure and ground state.", "r²SCAN can give a metal moments that are too large, or that the real one lacks, and can choose the wrong order."], "caution": "The crystal's structure or ground state is in some doubt; see the notes after the results.", "values": {"mean_surface_energy_J_per_m2": 0.97, "work_function_eV": [4.09, 3.96], "mean_tensile_surface_stress_averaged_over_directions_N_per_m": 1.4, "outer_atoms_move_out_from_slab_middle_A": [{"P": 0.06}, {"P": 0.02}], "moment_within_spheres_of_topmost_atoms_μB": [{"Mn": 4.03}, {"Mn": 3.87}], "their_moment_within_spheres_in_the_crystal_μB": [{"Mn": 3.88}, {"Mn": 3.97}]}, "structure": {"cell": {"a": 9.596, "c": 3.894}, "sites": [["La", "1a", 0, 0, 0], ["La", "1d", "1/3", "2/3", 0.5], ["Mn", "3j", 0.4497, 0.212, 0], ["Cu", "3j", 0.0888, 0.7098, 0], ["Cu", "3k", 0.0345, 0.2811, 0.5], ["Cu", "3k", 0.5078, 0.4532, 0.5], ["P", "1f", "2/3", "1/3", 0.5], ["P", "3j", 0.076, 0.4464, 0], ["P", "3k", 0.2517, 0.2195, 0.5]], "relaxed_in": "r²SCAN", "starting_structure": "a measured one from the Crystallography Open Database", "slab": {"atoms": 105, "thickness_A": 12.2, "surface_cell": {"a": 10.36, "b": 12.36, "gamma": 82.9}}}, "ground_state": {"method": "r²SCAN", "program": "dft", "energy_above_hull_meV_per_atom": 0, "magnetic_order": "ferrimagnetic", "kind_of_order_is_decided_in_this_method": false}, "notes_on_the_results": {"notes": ["The cut breaks 11.8 Cu–P (2.32 to 2.48 Å), 9.4 La–Cu (3.20 to 3.36 Å), 8.7 Mn–Cu (2.70 to 2.94 Å), 6.3 Cu–Cu (2.56 to 2.90 Å), 5.5 Mn–P (2.48 to 2.77 Å), 4.7 La–P (2.99 to 3.03 Å), 1.6 La–La (3.89 Å) and 1.6 Mn–Mn (3.09 to 3.12 Å) bonds per nm², for the two new faces together.", "The remaining notes are on the crystal's structure and ground state.", "The magnetic order is undecided, since the lowest states are too close to rank with confidence.", "A non-collinear magnetic order, of which none was calculated, is likely to be lower.", "In its magnetic order, a distortion shifts atoms by up to 0.03 Å, which is averaged out in the structure that is given."]}, "run_times": {"this_property": ["The learned potential PET-OMat, first guess at the structure, which DFT may not use (21 atoms): 7 s on 4 vCPUs (Intel Xeon).", "The learned potential PET-OMat, screening and relaxations of candidate slabs, 4 runs: from 65 s (at most 96 atoms, 1 face) to 3.8 min (at most 96 atoms, 8 faces) on 16 vCPUs (AMD EPYC), summing to 9.2 min.", "r²SCAN relaxation in a fixed cell, 5 runs (spin-polarised, cell with vacuum): from 2.3 min (42 atoms, 40 k-points, 5 steps) to 10 min (105 atoms, 12 k-points, 6 steps) on 16 vCPUs, summing to 32 min.", "r²SCAN single point (105 atoms, 30 k-points, spin-polarised, cell with vacuum): 11 min on 32 vCPUs (AMD EPYC).", "r²SCAN single point, 7 runs (spin-polarised): from 3.1 min (21 atoms, 672 k-points) to 4.9 min (42 atoms, 84 k-points, cell with vacuum) on 16 vCPUs, summing to 28 min.", "Together these used 25 vCPU-hours.", "These runs were for 5 cuts of its faces together."]}}